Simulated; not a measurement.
{"formula": "CeRh2Si", "space_group": "Cmcm", "property": "magnetic ground state among collinear orders", "method": {"name": "r²SCAN", "program": "dft", "known_error": "On compounds of Ce, Yb and the actinides in our tests, it told rightly whether a magnet has a net moment or is an antiferromagnet in 29 of 41, and gave moments to 30 of 43 that have no magnetic order."}, "notes": ["The moments are spins alone, and a site's is that within a sphere whose radius is about 0.4 of its atom's shortest bond.", "A label such as Rh1 counts that element's sites, in the structure's order.", "The polarisation is averaged over about 0.1 eV.", "r²SCAN leaves the 4f electron of trivalent Ce at the Fermi level, which can make an insulator a metal. A partly filled 4f shell has several states in r²SCAN, and a calculation can end in one that is up to 0.1 eV per atom above the lowest.", "r²SCAN can give a metal moments that are too large, or that the real one lacks, and can choose the wrong order.", "The moment on Ce is the spin alone, without the orbital moment, which opposes the spin and is usually larger."], "caution": "Some of these results are doubtful; see the notes after them.", "values": {"magnetic_order": "ferromagnetic", "kind_of_order_is_decided_in_this_method": true, "net_moment_μB_per_formula_unit": 0.81, "magnetisation_T": 0.13, "site_moments_μB": {"Ce": 0.77, "Rh1": -0.05}, "spin_polarisation_at_fermi_level_percent": 65, "list_of_orders": [{"order": "parallel spins", "energy_meV_per_magnetic_atom": 0}, {"order": "spins opposed in none of the Ce–Ce pairs at 4.01 Å, all at 4.08 Å and all at 6.17 Å", "energy_meV_per_magnetic_atom": 4.2}, {"order": "spins opposed in all of the Ce–Ce pairs at 4.01 Å, all at 4.08 Å and half at 6.17 Å", "energy_meV_per_magnetic_atom": 4.4}, {"order": "spins opposed in none of the Ce–Ce pairs at 4.01 Å, none at 4.08 Å and all at 6.17 Å", "energy_meV_per_magnetic_atom": 4.9}]}, "structure": {"cell": {"a": 4.009, "b": 18.05, "c": 4.033}, "sites": [["Ce", "4c", 0, 0.0983, 0.25], ["Rh", "4c", 0, 0.4509, 0.25], ["Rh", "4c", 0, 0.7502, 0.25], ["Si", "4c", 0, 0.3202, 0.25]], "relaxed_in": "r²SCAN", "starting_structure": "a measured one from the Crystallography Open Database"}, "ground_state": {"method": "r²SCAN", "program": "dft", "energy_above_hull_meV_per_atom": 0}, "notes_on_the_results": {"notes": ["By their coarse meshes of k-points, the list's energies can be several meV off.", "This is the lowest state found from ten collinear starts. The list's distances and energies, per Ce, are from rougher runs with fewer k-points, on the structure relaxed from parallel spins. With the full k-points, and relaxed only where that promised a gain, the best other state lies 4.4 meV per Ce higher. The list leaves out further states, from +5.4 up."]}}